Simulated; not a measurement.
{"formula": "CaZrCl6", "space_group": "C2/m", "property": "relaxed structure and formation energy", "method": {"name": "r²SCAN+rVV10", "program": "dft", "known_error": "On layered crystals in our tests, it missed measured formation enthalpies by 0.08 eV per atom and volumes by 1.9% on average. Its competing phases and elements may have used any of our builds. Put on one zero, their energies agreed within 0.13 meV per atom in nine of ten, but about one magnetic run in fifty ended in another state."}, "notes": ["The hull is built from a list of measured and predicted phases of these elements, in the same method. Most of those were relaxed by a learned potential and then loosely by DFT, which in a few left the potential's cell as it was.", "In our tests the cohesive energies of 22 transition metals missed by 0.4 eV per atom on average, and a compound carries its elements' errors in proportion.", "A label such as Cl1 counts that element's sites, in the structure's order.", "The formation energy is relative to fcc Ca, ω-Zr (lower in r²SCAN+rVV10 than its usual form) and Cl₂ molecules.", "The gap of a halide in r²SCAN+rVV10 is typically 25 to 35% too narrow, by our tests."], "structure": {"cell": {"a": 6.51, "b": 10.834, "c": 6.433, "beta": 106.38}, "sites": [["Ca", "2a", 0, 0, 0], ["Zr", "2d", 0, 0.5, 0.5], ["Cl", "4i", 0.2519, 0, 0.7264], ["Cl", "8j", 0.2204, 0.3399, 0.7363]], "relaxed_in": "r²SCAN+rVV10", "before_relaxation": {"source": "a calculated one from the Alexandria database", "space_group": "C2/m", "cell": {"a": 6.574, "b": 12.499, "c": 6.541, "beta": 106.35}, "sites": [["Ca", "2a", 0, 0, 0], ["Zr", "2d", 0, 0.5, 0.5], ["Cl", "4i", 0.2601, 0, 0.7325], ["Cl", "8j", 0.2253, 0.3604, 0.7308]]}}, "values": {"formation_energy_eV_per_atom": -2.389, "energy_above_hull_meV_per_atom": 15, "cohesive_energy_eV_per_atom": 4.4, "band_gap_eV": 3.68, "gap_is_direct": false, "least_direct_gap_eV": 3.77, "density_g_per_cm3": 2.62, "volume_Å3_per_atom": 27.21, "magnetic_order": "none", "dimensions_of_bonding": 2, "is_polar": false, "nearest_neighbours_Å": {"Zr–Cl": 2.46, "Ca–Cl": 2.72}, "neighbours": {"Ca": "6 Cl (2 at 2.72 and 4 at 2.73 Å) [CaCl₆ octahedron, angles 79 to 101°]", "Zr": "6 Cl (2 at 2.46 and 4 at 2.48 Å) [ZrCl₆ octahedron]", "Cl1": "1 Zr at 2.46 Å and 1 Ca at 2.72 Å", "Cl2": "1 Zr at 2.48 Å and 1 Ca at 2.73 Å"}, "shortest_distances_of_other_pairs_Å": {"Ca–Zr": 3.88}, "lowest_mixture_of_other_formulas": [{"formula": "ZrCl4", "space_group": "P2/c", "share_of_atoms": 0.625, "formation_energy_eV_per_atom": -2.161, "structure_is_from": "the Materials Project"}, {"formula": "CaCl2", "space_group": "Pbca", "share_of_atoms": 0.375, "formation_energy_eV_per_atom": -2.808, "structure_is_by_analogy": true}], "energy_above_that_mixture_meV_per_atom": 15}, "notes_on_the_results": {"notes": ["DFT reaches this structure both by itself and after a learned potential has taken the relaxation's first steps. No distortion of lower symmetry was looked for, except any that an order of spins or orbitals brings, so the crystal may be unstable against one.", "Through its 6 Cl, Ca shares edges with 2 Zr, and corners with 2 Zr. Through its 6 Cl, Zr shares edges with 2 Ca, and corners with 2 Ca.", "The strongest bonds, judged by their lengths, form layers, and the shortest contact between those is Cl–Cl at 3.69 Å.", "Another structure of this formula, one from Alexandria in space group R-3, lies 10 meV per atom below the crystal. That structure has a formation energy of −2.400 eV per atom and 26.3 Å³ per atom, and is listed with 8 atoms in its primitive cell. On its own mesh of k-points, that structure's gap is 3.9 eV in r²SCAN+rVV10.", "The CaCl₂ in the mixture lies 10 meV per atom below a measured form, which is in space group Pnnm (COD 1011280).", "No moments survive from a start with parallel spins.", "The band gap is indirect, from a point near k = (0.6, 0, −0.59) to the zone-boundary point k = (0, 1, 0). The least direct gap lies at a point near k = (0.33, 1, −0.33). Here k is in the reciprocal axes of the conventional cell."]}, "run_times": {"relaxation_and_ground_state": ["The learned potential PET-MAD, first guess at the structure, which DFT may not use (8 atoms): 13 s on 4 vCPUs (AMD EPYC).", "r²SCAN+rVV10 single point, 2 runs (8 atoms, 36 k-points, spin-polarised): 13 to 22 s each on 4 vCPUs (Intel Xeon).", "r²SCAN+rVV10 relaxation, 3 runs (8 atoms): from 18 s (30 k-points, 4 steps) to 29 s (36 k-points, 6 steps) on 4 vCPUs (Intel Xeon), summing to 72 s.", "r²SCAN+rVV10 relaxation (8 atoms, 192 k-points, 2 steps): 5 s on 16 vCPUs (AMD EPYC).", "r²SCAN+rVV10 single point with band energies (8 atoms, 45 k-points, bands at 76 k-points): 7 s on 16 vCPUs (AMD EPYC).", "r²SCAN+rVV10 single point with band energies (8 atoms, 45 k-points, bands at 24 k-points): 16 s on 4 vCPUs (Intel Xeon).", "Together these used 12 vCPU-minutes."]}}